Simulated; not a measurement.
{"formula": "Bi2MgS4", "space_group": "Fd-3m", "property": "relaxed structure and formation energy", "method": {"name": "r²SCAN+rVV10", "program": "dft", "known_error": "On compounds with a large volume per atom in our tests, it missed measured formation enthalpies by 0.06 eV per atom and volumes by 1.7% on average. Its competing phases and elements may have used any of our builds. Put on one zero, their energies agreed within 0.13 meV per atom in nine of ten, but about one magnetic run in fifty ended in another state."}, "notes": ["A learned potential took the relaxation's first steps, and DFT finished it. No distortion of lower symmetry was looked for, except any that an order of spins or orbitals brings, so the crystal may be unstable against one.", "The values with spin–orbit coupling rest on a further run, with no atom moved. All the others leave it out. In our tests on four compounds of Pb, formation energies lay 0.12 eV per atom below measured enthalpies on average without the coupling, and 0.03 below with it.", "The hull is built from a list of measured and predicted phases of these elements, in the same method. Most of those were relaxed by a learned potential and then loosely by DFT, which in a few left the potential's cell as it was.", "Without spin–orbit coupling, which lowers free atoms of Tl, Pb, Bi and Po, the cohesive energy is too high.", "Without spin–orbit coupling, the gap in r²SCAN+rVV10 of a compound of Pb, Bi or Po can be far wider than the real one, as it is in PbTe and Bi₂Te₃.", "With spin–orbit coupling a gap in r²SCAN+rVV10 is usually too narrow, so it needn't be nearer the real one than the gap without."], "structure": {"origin_choice": 2, "cell": {"a": 11.312}, "sites": [["Bi", "16c", 0, 0, 0], ["Mg", "8b", 0.375, 0.375, 0.375], ["S", "32e", 0.2484, 0.2484, 0.2484]], "relaxed_in": "r²SCAN+rVV10", "before_relaxation": {"source": "a calculated one, made by putting other elements into a structure from the Materials Project or the Crystallography Open Database and relaxing it with the learned potential PET-OMat", "space_group": "Fd-3m", "origin_choice": 2, "cell": {"a": 11.418}, "sites": [["Bi", "16c", 0, 0, 0], ["Mg", "8b", 0.375, 0.375, 0.375], ["S", "32e", 0.2481, 0.2481, 0.2481]]}}, "values": {"formation_energy_eV_per_atom": -0.747, "energy_above_hull_meV_per_atom": 63, "cohesive_energy_eV_per_atom": 3.49, "band_gap_eV": 1.98, "gap_is_direct": false, "least_direct_gap_eV": 2.5, "density_g_per_cm3": 5.24, "volume_Å3_per_atom": 25.85, "magnetic_order": "none", "formation_energy_with_spin_orbit_eV_per_atom": -0.644, "band_gap_with_spin_orbit_eV": 1.44, "least_direct_gap_with_spin_orbit_eV": 1.95, "dimensions_of_bonding": 3, "is_polar": false, "nearest_neighbours_Å": {"Mg–S": 2.48, "Bi–S": 2.81}, "neighbours": {"Bi": "6 S at 2.81 Å [BiS₆ octahedron]", "Mg": "4 S at 2.48 Å [MgS₄ tetrahedron]", "S": "1 Mg at 2.48 Å and 3 Bi at 2.81 Å"}, "shortest_distances_of_other_pairs_Å": {"Bi–Bi": 4.0}, "lowest_mixture_of_other_formulas": [{"formula": "Bi2S3", "space_group": "Pnma", "share_of_atoms": 0.714, "formation_energy_eV_per_atom": -0.454, "structure_is_from": "the Materials Project"}, {"formula": "MgS", "space_group": "Fm-3m", "share_of_atoms": 0.286, "formation_energy_eV_per_atom": -1.699, "structure_is_from": "the Materials Project"}], "energy_above_that_mixture_meV_per_atom": 63}, "notes_on_the_results": {"notes": ["Through its 6 S, Bi shares edges with 6 Bi, and corners with 6 Mg. Through its 4 S, Mg shares corners with 12 Bi.", "The formation energy is relative to rhombohedral Bi, hcp Mg and orthorhombic S₈.", "Another structure of this formula, one from OQMD in space group C2/m, lies 63 meV per atom below the crystal. That structure has a formation energy of −0.810 eV per atom and 23.7 Å³ per atom, and is listed with 14 atoms in its primitive cell. On its own mesh of k-points, that structure's gap is 2.0 eV in r²SCAN+rVV10.", "No moments survive from a start with parallel spins.", "The band gap is indirect, from X to Γ. The least direct gap lies at a point near k = (0.44, 0.44, 0.44). Here k is in the reciprocal axes of the conventional cell."]}, "run_times": {"relaxation_and_ground_state": ["The learned potential PET-MAD, first guess at the structure, which DFT may not use (14 atoms): 13 s on 4 vCPUs (Intel Xeon).", "r²SCAN+rVV10 single point, 3 runs (14 atoms): from 5 s (3×3×3 k-mesh, spin-polarised) to 12 s (5×5×5 k-mesh) on 4 vCPUs, summing to 25 s.", "r²SCAN+rVV10 relaxation (14 atoms, 3×3×3 k-mesh, 7 steps): 9 s on 4 vCPUs (AMD EPYC 9R45).", "r²SCAN+rVV10 single point with band energies, 3 runs (14 atoms, 3×3×3 k-mesh): from 6 s (bands at 8 k-points) to 7 s (bands at 7 k-points) on 4 vCPUs (Intel Xeon 6975P-C), summing to 20 s.", "r²SCAN+rVV10+SOC single point with band energies (14 atoms, 16 k-points, bands at 9 k-points): 14 s on 4 vCPUs (AMD EPYC 9R45).", "r²SCAN+rVV10+SOC single point with band energies (14 atoms, 16 k-points, with a search for the band edges over many further k-points): 8 s on 16 vCPUs (Intel Xeon).", "Together these used 7.5 vCPU-minutes."]}}